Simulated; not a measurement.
{"formula": "SrCuMg30O32", "space_group": "P4/mmm", "property": "magnetic ground state among collinear orders", "method": {"name": "r²SCAN+U (U = 3 eV on Cu)", "program": "dft", "known_error": "It can choose the wrong order, or give one to a crystal that really has none, and on three antiferromagnets of divalent Cu in our tests, r²SCAN with a U made the strongest coupling 1.3 to 1.9 times the measured one. Its competing phases and elements may have used any of our builds. Put on one zero, their energies agreed within 0.13 meV per atom in nine of ten, but about one magnetic run in fifty ended in another state."}, "notes": ["The moments are spins alone, and a site's is that within a sphere whose radius is about 0.4 of its atom's shortest bond.", "A label such as O6 counts that element's sites, in the structure's order.", "In our tests on ten oxides and oxychlorides of divalent Cu, the gap in r²SCAN with a U missed measured ones by 0.4 eV on average, and was from 1.0 too narrow to 0.4 too wide."], "caution": "Some of these results are doubtful; see the notes after them.", "values": {"magnetic_order": "ferromagnetic", "kind_of_order_is_decided_in_this_method": false, "net_moment_μB_per_formula_unit": 1.0, "magnetisation_T": 0.019, "site_moments_μB": {"Cu": 0.71, "O6": 0.07}}, "structure": {"cell": {"a": 8.474, "c": 8.542}, "sites": [["Sr", "1a", 0, 0, 0], ["Cu", "1c", 0.5, 0.5, 0], ["Mg", "1b", 0, 0, 0.5], ["Mg", "1d", 0.5, 0.5, 0.5], ["Mg", "2e", 0, 0.5, 0.5], ["Mg", "2f", 0, 0.5, 0], ["Mg", "4j", 0.2557, 0.2557, 0], ["Mg", "4k", 0.2505, 0.2505, 0.5], ["Mg", "8s", 0.2553, 0, 0.2554], ["Mg", "8t", 0.2526, 0.5, 0.2518], ["O", "2g", 0, 0, 0.2701], ["O", "2h", 0.5, 0.5, 0.2636], ["O", "4i", 0, 0.5, 0.2525], ["O", "4l", 0.2711, 0, 0], ["O", "4m", 0.2534, 0, 0.5], ["O", "4n", 0.2567, 0.5, 0], ["O", "4o", 0.2487, 0.5, 0.5], ["O", "8r", 0.25, 0.25, 0.2493]], "relaxed_in": "r²SCAN+U (U = 3 eV on Cu)", "starting_structure": "a calculated one from the Materials Project"}, "ground_state": {"method": "r²SCAN+U", "program": "dft", "energy_above_hull_meV_per_atom": 52}, "notes_on_the_results": {"notes": ["The magnetic order is undecided, since the lowest states are too close to rank with confidence. One of them has opposed spins and no net moment, and the values are for another. The spins lie 8.5 Å or more apart and hardly couple, so they would be paramagnetic at all but the lowest temperatures.", "This is the lowest state found from seven collinear starts. With the full k-points, and relaxed only where that promised a gain, the best other state, in which the share of Cu–Cu pairs that are opposed is all at 8.47 Å and all at 8.54 Å, lies within 0.1 meV per Cu of it.", "The electrons with a U may settle in several states, and this is the lowest that a search found in this cell."]}}